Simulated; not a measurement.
{"formula": "Li2ThP2", "space_group": "P-3m1", "property": "Bader charges", "method": {"name": "r²SCAN, with Bader's analysis of the density", "program": "our DFT code", "known_error": "In our tests on over 100 crystals, our DFT code's and VASP's mean charges of an element differed by 0.01 e in the median, and by about 0.3 e at most, in perchlorates, where our DFT code's match a calculation with all the electrons."}, "notes": ["A Bader charge is not an oxidation state: in a salt it's usually smaller, and in an alloy it also counts how the atoms share the space.", "Our own script averages the atoms' charges, and gives any maximum of the density on a bond between two like atoms of a non-metal or metalloid to those atoms.", "The values leave out spin–orbit coupling.", "The remaining notes are on the crystal's structure and ground state.", "The gap in r²SCAN is typically 20 to 30% too narrow, by our tests."], "structure": {"cell": {"a": 4.207, "c": 6.779}, "sites": [["Li", "2d", "1/3", "2/3", 0.3817], ["Th", "1a", 0, 0, 0], ["P", "2d", "1/3", "2/3", 0.7632]], "relaxed_in": "r²SCAN", "starting_structure": "a calculated one from the Open Quantum Materials Database"}, "values": {"mean_charges_e": {"Li": 0.87, "Th": 2.09, "P": -1.91}, "mean_basin_volumes_Å3": {"Li": 3.8, "Th": 22.1, "P": 37.1}}, "ground_state": {"method": "r²SCAN", "program": "our DFT code", "energy_above_hull_meV_per_atom": 0, "magnetic_order": "none"}, "run_times": {"this_property": ["Our DFT code, r²SCAN single point with Bader charges (5 atoms, 450 k-points): 4 s on 4 vCPUs (Intel Xeon)."]}}